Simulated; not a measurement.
{"formula": "Cu2CdO4", "space_group": "I4_1/a", "property": "dielectric response", "method": {"name": "r²SCAN perturbation theory, at 0 K", "program": "dft", "known_error": "In our tests against measurements, in r²SCAN, electronic permittivities over 5, in transition metals' compounds, were typically 16% too high (12 crystals), and static ones under 20 in those compounds were 13% off (10, mostly measured at room temperature)."}, "notes": ["In our tests on crystals that have gaps under 1.5 eV and no Pb or Bi, the electronic permittivity was up to 40% off.", "Our six compounds of Cu had electronic permittivities 15 to 38% too high.", "The indices and the reflectance, at normal incidence, hold well below the gap and above the vibrations, and the polarisability is by Clausius and Mossotti's relation. A single permittivity is a mean over directions, and the single index and the reflectance follow from the mean electronic permittivity. The principal indices are listed lowest first, and the birefringence is their spread.", "Tensors have x along a and y in the plane of a and b, and a Born tensor is that of the atom at its site's listed position, with a row for each direction of the field.", "The listed frequencies are harmonic, at Γ and transverse, with each degenerate set given once. Stability away from Γ wasn't calculated.", "The remaining notes are on the crystal's structure and ground state.", "The gap of an oxide of Zn, Cd, In or tetravalent Sn in r²SCAN is often half the real one."], "structure": {"origin_choice": 2, "cell": {"a": 5.648, "c": 9.358}, "sites": [["Cu", "8c", 0, 0, 0], ["Cd", "4b", 0, 0.25, 0.625], ["O", "16f", 0.1424, 0.0284, 0.8252]], "relaxed_in": "r²SCAN", "starting_structure": "a calculated one from the Materials Project"}, "values": {"static_permittivity": 13.6, "electronic_permittivity": 9.68, "ionic_permittivity": 3.87, "refractive_index": 3.11, "principal_refractive_indices": [2.838, 2.838, 3.599], "birefringence": 0.761, "reflectance_below_the_gap": 0.264, "electronic_polarisability_Å3_per_formula_unit": 13.2, "static_permittivity_tensor": [[11.9, 0, 0], [0, 11.9, 0], [0, 0, 16.9]], "electronic_permittivity_tensor": [[8.05, 0, 0], [0, 8.05, 0], [0, 0, 13.0]], "born_charges_e": [{"site": "Cu", "mean": 1.59, "tensor": [[2.08, 0.46, -0.02], [0.61, 0.82, 0.39], [0.81, 0.34, 1.86]]}, {"site": "Cd", "mean": 2.6, "tensor": [[2.66, -0.04, 0], [0.04, 2.66, 0], [0, 0, 2.5]]}, {"site": "O", "mean": -1.44, "tensor": [[-1.23, 0.31, 0.38], [0.21, -1.55, -0.52], [0.47, -0.58, -1.56]]}], "infrared_active_frequencies_cm-1": [130, 145, 182, 198, 203, 281, 348, 403, 574, 602, 663, 670], "permittivity_that_each_adds": [0.82, 1.39, 0.02, 0.01, 0.15, 0.16, 0.22, 0.07, 0.35, 0.0, 0.41, 0.27], "other_optical_frequencies_cm-1": [131, 133, 174, 209, 220, 282, 292, 378, 389, 475, 484, 517, 557, 576, 608, 658, 697], "highest_polar_longitudinal_frequency_cm-1": 694}, "ground_state": {"method": "r²SCAN", "program": "dft", "energy_above_hull_meV_per_atom": 0, "magnetic_order": "none"}, "notes_on_the_results": {"notes": ["Of the 3.87 that the ions add to the mean permittivity, 1.39 comes from the vibration at 145 cm⁻¹ (kinetic energy 59% Cd and 35% Cu), 0.82 from that at 130 cm⁻¹ (56% Cd, 33% Cu and 10% O) and 0.41 from that at 663 cm⁻¹ (77% O and 23% Cu). The polar vibrations' mean frequency, weighted by what each adds and taken over inverse squares, is 175 cm⁻¹.", "The lowest optical vibration's kinetic energy is 56% Cd, 33% Cu and 10% O, and the highest one's 85% O and 15% Cu.", "The structure's symmetry forbids piezoelectricity."]}, "run_times": {"this_property": ["r²SCAN DFPT Γ-point phonons, permittivity and Born charges with their ground state (14 atoms, 245 k-points, 384-point k-mesh for the field's response in a reduced basis): 15 min on 16 vCPUs (AMD EPYC)."]}}